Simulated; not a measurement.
{"formula": "Ni4SbAs", "space_group": "Imma", "property": "orbital make-up of the electronic states", "method": {"name": "r²SCAN, with Löwdin's projections of the states", "program": "our DFT code", "known_error": "In our tests on 61 crystals, our DFT code and VASP agreed within 0.05 eV on a centre and 1 point on a share nine times in ten, but another choice of orbitals often changes a share by 10 to 60% of itself, and typically moves a centre by 0.1 eV, or by 0.3 for an early metal's d and 0.7 for a metal's p."}, "notes": ["Our DFT code projects the states on free atoms' orbitals, made orthogonal by Löwdin's method, and our own script averages over energy, so counts and shares are approximate.", "A shell's centre is the mean energy of the middle 80% of its filled states, over all its element's atoms, and its marks are the means around their 10% and 90% points. Its count includes its share of the bonds, so a formally empty shell has one too.", "Energies are from the Fermi level, and states are counted down to −12 eV, or −17 for Sb 5s, Sb 5p, As 4s and As 4p. A shell may have gaps between its marks, so its centre is a mean and needn't be a level. Weight in a distant band can pull a mark far out, and the centre too.", "Densities of states are of both spins, and are converged to about 5%, except beside narrow peaks and in dips. Those at the Fermi level are averaged over about 0.1 eV, so beside a steep edge they take in its tail.", "The rest of the states lies in shells that aren't named, such as most elements' outer s, or in no orbital, as between the atoms. Most metals' empty p shells aren't projected on, so their neighbours' counts and shares take in part of that weight.", "These states are calculated without spin–orbit coupling, which would split Sb 5p."], "structure": {"cell": {"a": 4.059, "b": 14.456, "c": 5.592}, "sites": [["Ni", "8h", 0, 0.0796, 0.3876], ["Ni", "8h", 0, 0.1529, 0.8908], ["Sb", "4e", 0, 0.25, 0.4968], ["As", "4a", 0, 0, 0]], "relaxed_in": "r²SCAN", "starting_structure": "a calculated one from the Alexandria database"}, "values": {"filled_shells": {"Ni 3d": {"electrons_per_atom": 8.9, "centre_eV": -1.9, "lower_mark_eV": -3.7, "upper_mark_eV": -0.7}, "Sb 5s": {"electrons_per_atom": 1.7, "centre_eV": -10.37, "lower_mark_eV": -12.2, "upper_mark_eV": -4.0}, "Sb 5p": {"electrons_per_atom": 3.5, "centre_eV": -4.54, "lower_mark_eV": -7.0, "upper_mark_eV": -1.4}, "As 4s": {"electrons_per_atom": 1.7, "centre_eV": -12.38, "lower_mark_eV": -13.5, "upper_mark_eV": -7.4}, "As 4p": {"electrons_per_atom": 3.8, "centre_eV": -4.94, "lower_mark_eV": -6.8, "upper_mark_eV": -1.7}}, "states_at_the_fermi_level_per_eV_per_atom": 0.62, "mean_states_per_eV_per_atom_in_ranges_from_the_fermi_level": {"−1.5 to 0 eV": 1.67, "−0.3 to 0 eV": 0.71, "0 to 0.3 eV": 0.47, "0 to 1.5 eV": 0.42}, "shares_at_the_fermi_level_percent": {"Ni 3d": 71, "As 4p": 10, "Sb 5p": 10, "Sb 5s": 2, "As 4s": 1, "the rest": 7}, "states_at_the_fermi_level_per_eV_per_atom_of_its_element": {"Ni 3d": 0.65, "Sb 5s": 0.066, "Sb 5p": 0.35, "As 4s": 0.045, "As 4p": 0.37}}, "ground_state": {"method": "r²SCAN", "program": "our DFT code", "energy_above_hull_meV_per_atom": 115, "magnetic_order": "none"}, "notes_on_the_results": {"notes": ["Within 1.5 eV of the Fermi level the density of states, per eV and atom and averaged over about 0.1 eV, is highest (2.69) at −1.25 eV. It stays above half of that from −2.93 to −0.68 eV, which reaches beyond those 1.5 eV. Within 1.5 eV of the Fermi level it is lowest (0.32) at +0.55 eV."]}, "run_times": {"this_property": ["Our DFT code, r²SCAN single point with density of states (12 atoms, 9×9×9 k-mesh, 17×17×17 k-mesh for the density of states): 2.0 min on 16 vCPUs (Intel Xeon)."]}}